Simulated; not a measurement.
{"formula": "NaPuO(PO4)", "space_group": "C2/c", "property": "band gap", "method": {"name": "HSE06, without phonons or spin–orbit coupling", "program": "dft", "known_error": "We have no test on such magnets, and in our tests on four magnetic dioxides of actinides HSE06 missed the measured gap by 0.3 eV on average."}, "notes": ["The least direct gap is taken within one spin.", "HSE06's band edges were sought on its k-mesh, at points where the ground state's bands lie at or near their edges, and where its own levels pointed to a narrower gap. So a place that symmetry doesn't fix is usually taken from those bands, and is only rough.", "Spin–orbit coupling, which is left out, splits a partly filled f shell, and may change this gap markedly.", "Coordinates of k are in the reciprocal axes of the conventional cell.", "The remaining notes are on the crystal's structure and ground state.", "A partly filled 5f shell has several states in r²SCAN, and a calculation can end in one that is up to 0.1 eV per atom above the lowest, with another gap and another ranking of the magnetic orders.", "r²SCAN puts the filled 5f levels of plutonium too high and the empty ones too low, so the real gap may be much wider than r²SCAN's, as it was by 1.5 to 2 eV in our tests of three dioxides.", "r²SCAN can choose the wrong magnetic order, or give one to a crystal that really has none."], "caution": "The crystal's structure or ground state is in some doubt; see the notes after the results.", "structure": {"cell": {"a": 7.295, "b": 9.036, "c": 7.747, "beta": 115.03}, "sites": [["Na", "4e", 0, 0.3374, 0.25], ["Pu", "4a", 0, 0, 0], ["P", "4e", 0, 0.6703, 0.25], ["O", "4e", 0, 0.087, 0.25], ["O", "8f", 0.0855, 0.2313, 0.638], ["O", "8f", 0.1658, 0.4327, 0.8886]], "relaxed_in": "r²SCAN", "starting_structure": "a calculated one from the Alexandria database"}, "values": {"band_gap_eV": 2.79, "gap_type": "indirect", "valence_top_at": "zone-boundary point k = (0, 1, 0)", "conduction_bottom_at": "near k = (0.37, 0, −0.02)", "least_direct_gap_eV": 2.84, "least_direct_gap_at": "zone-boundary point k = (0.5, 0.5, 0)", "band_gap_with_spin_orbit_eV": null}, "ground_state": {"method": "r²SCAN", "program": "dft", "energy_above_hull_meV_per_atom": 30, "band_gap_eV": 0.92, "band_gap_with_spin_orbit_eV": 0.82, "magnetic_order": "ferromagnetic", "kind_of_order_is_decided_in_this_method": false}, "notes_on_the_results": {"notes": ["Both edges belong to the majority spin.", "HSE06 with spin–orbit coupling isn't set up here for magnets. The change that the coupling makes in r²SCAN would leave a gap of 2.69 eV, but what it does to this partly filled shell there needn't hold in HSE06.", "The remaining notes are on the crystal's structure and ground state.", "The ground state's moments on plutonium are the spins alone, without the orbital moments that spin–orbit coupling brings. The real moments on plutonium, and their order, may be quite different, or they may vanish.", "The magnetic order is undecided, since the lowest states are too close to rank with confidence."]}, "run_times": {"this_property": ["HSE06 single point with band energies, 2 runs (16 atoms, 45 k-points, bands at 7 k-points, spin-polarised): 7.5 to 8.9 min each on 16 vCPUs (Intel Xeon).", "PBEsol+U single point, 2 runs (16 atoms, 12 k-points, spin-polarised): 17 to 19 s each on 4 vCPUs (Intel Xeon).", "PBEsol+U search for the lowest filling of the orbitals (16 atoms, 12 k-points, spin-polarised, light settings): 43 s on 4 vCPUs (Intel Xeon).", "Together these used 4.5 vCPU-hours."]}}